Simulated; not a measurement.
{"formula": "Y6VO12", "space_group": "R-3", "property": "plasma frequency and Fermi velocity", "method": {"name": "r²SCAN", "program": "The DFT code and BoltzTraP2 26.3.1", "known_error": "In our tests on 28 metals, its plasma frequencies missed the measured ones by 13% in the median and were mostly too high, most of all in the magnets Fe and FeSn, at 1.7 and 2.6 times the measured."}, "notes": ["BoltzTraP2 interpolated the bands from 426 irreducible k-points. The sums over the Fermi surface are at 300 K, without spin–orbit coupling. The plasma frequency is Drude's, unscreened. All electrons are taken to have one mean free path λ, which isn't calculated. Correlations that make electrons heavier are left out.", "These are the figures of the magnetic order that is given, and can change much with that order.", "The remaining notes are on the crystal's structure and ground state.", "Without a U, r²SCAN can turn an insulating oxide or halide with moments into a metal.", "r²SCAN can give a metal moments that are too large, or that the real one lacks, and can choose the wrong order."], "values": {"plasma_frequency_eV": 0.72, "rms_fermi_velocity_1e5_m_per_s": 0.72, "resistivity_times_mean_free_path_1e-16_ohm_m2": 74.7, "lowest_plasma_frequency_eV": 0.61, "highest_plasma_frequency_eV": 0.76, "resistivity_times_mean_free_path_along_best_axis_1e-16_ohm_m2": 65.1, "resistivity_times_mean_free_path_along_worst_axis_1e-16_ohm_m2": 105, "spin_polarisation_of_current_percent": -100}, "structure": {"cell": {"a": 9.662, "c": 9.26}, "sites": [["Y", "18f", 0.0521, 0.2626, 0.6509], ["V", "3a", 0, 0, 0], ["O", "18f", 0.0377, 0.2252, 0.4023], ["O", "18f", 0.0424, 0.1847, 0.891]], "relaxed_in": "r²SCAN", "starting_structure": "a calculated one from the Alexandria database"}, "ground_state": {"method": "r²SCAN", "program": "dft", "energy_above_hull_meV_per_atom": 99, "magnetic_order": "ferromagnetic"}, "notes_on_the_results": {"notes": ["The plasma frequency is 0.76 eV in the ab plane and 0.61 along c, with a root mean square of 0.72.", "The resistivity times λ is 65.1 × 10⁻¹⁶ Ω m² in the ab plane and 105 along c, with a harmonic mean of 74.7.", "The mean plasma frequency is 0.00 eV for the majority spin and 0.72 eV for the minority spin, which add in squares. In these sums the two spins have 0.00 and 0.50 states per eV and atom. With one relaxation time, the current's spin polarisation is 100%, in favour of the minority spin.", "The remaining notes are on the crystal's structure and ground state.", "The ground state's Fermi level lies about 0.1 eV below a gap of about 2.1 eV, with 1 hole between them for every 19 atoms."]}, "run_times": {"this_property": ["r²SCAN single point with band energies, 5 runs (19 atoms, 325 k-points, spin-polarised): from 17 s (bands at 56 k-points) to 54 s (bands at 426 k-points) on 16 vCPUs (AMD EPYC), summing to 3.0 min.", "BoltzTraP2, band interpolation and Boltzmann transport, 3 runs (19 atoms, 10 bands): from 4 s (178 irreducible k-points) to 5 s (426 irreducible k-points) on 4 vCPUs (AMD EPYC), summing to 14 s.", "Together these used 48 vCPU-minutes."]}}